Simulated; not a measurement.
{"formula": "HgCd2Te2Se", "space_group": "Cmc2_1", "property": "quasiparticle band gap", "method": {"name": "G₀W₀ from r²SCAN, without phonons or spin–orbit coupling, but for the values that name the coupling", "program": "dft", "known_error": "In our tests on 16 semiconductors with heavy atoms, none an oxide, G₀W₀ from r²SCAN missed the measured band gap by 0.2 eV on average without spin–orbit coupling, and by 0.13 with it."}, "notes": ["For the gap with spin–orbit coupling, each band edge is moved as the coupling moves it in r²SCAN.", "The DFT code gives the quasiparticle levels, and our own scripts extrapolate them in plane waves and k-points and interpolate them onto a denser mesh of k-points."], "values": {"band_gap_eV": 1.04, "gap_type": "direct", "valence_top_at": "Γ", "conduction_bottom_at": "Γ", "least_direct_gap_eV": 1.04, "numerical_error_eV": 0.07, "quasiparticle_weight_at_valence_top": 0.73, "quasiparticle_weight_at_conduction_bottom": 0.76, "gap_between_the_same_states_in_r²SCAN_eV": 0.62, "gap_between_the_same_states_with_bare_exchange_eV": 5.8, "band_gap_with_spin_orbit_eV": 0.85, "least_direct_gap_with_spin_orbit_eV": 0.85}, "structure": {"cell": {"a": 13.528, "b": 7.801, "c": 7.404}, "sites": [["Hg", "4a", 0, 0.1631, 0], ["Cd", "8b", 0.158, 0.3232, 0.4751], ["Te", "8b", 0.1656, 0.3336, 0.8561], ["Se", "4a", 0, 0.1575, 0.361]], "relaxed_in": "r²SCAN+rVV10", "starting_structure": "a calculated one from the Alexandria database"}, "ground_state": {"method": "r²SCAN+rVV10", "program": "dft", "energy_above_hull_meV_per_atom": 35, "band_gap_eV": 0.59, "band_gap_with_spin_orbit_eV": 0.4, "magnetic_order": "none"}, "notes_on_the_results": {"notes": ["G₀W₀ starts from r²SCAN without rVV10, whose gap on this structure is 0.62 eV.", "On 24 k-points, with the screening and the empty bands cut off at 100 eV, G₀W₀'s gap is an unconverged 0.94 eV. Extrapolating the mesh, from 6 and 24 points, changes that by +0.05 eV. Extrapolating the basis, by runs with harder PAW files and cutoffs of up to 260 eV on a coarser mesh, and by a remainder that is fitted to higher cutoffs in small cells, changes it by +0.05 eV. The numerical error is about ±0.07 eV, mostly from the basis.", "With the coupling, r²SCAN's least direct gap is 0.43 eV. Its bands are taken not to be inverted, since the states on the gap's two sides don't exchange their weights on the elements."]}, "run_times": {"this_property": ["G₀W₀@r²SCAN quasiparticle energies with their ground state, 4 runs (12 atoms): from 19 s (2 k-points, 995 bands, 100 eV screening cutoff) to 78 s (2 k-points, 1,988 bands, 165 eV screening cutoff) on 4 vCPUs (AMD EPYC), summing to 3.1 min.", "G₀W₀@r²SCAN quasiparticle energies with their ground state, 2 runs (12 atoms): 61 s (24 k-points, 995 bands, 100 eV screening cutoff) and 98 s (2 k-points, 3,827 bands, 260 eV screening cutoff) on 16 vCPUs (AMD EPYC).", "r²SCAN+rVV10 single point with band energies, 2 runs (12 atoms, 72 k-points): 24 s (bands at 1 k-point) and 28 s (bands at 6 k-points) on 4 vCPUs (AMD EPYC).", "r²SCAN single point, 2 runs (12 atoms): 14 s (3×3×3 k-mesh) and 35 s (5×5×5 k-mesh) on 4 vCPUs (AMD EPYC).", "r²SCAN single point with band energies (12 atoms, 72 k-points, bands at 76 k-points): 23 s on 16 vCPUs (AMD EPYC).", "r²SCAN single point with band energies (12 atoms, 72 k-points, bands at 4 k-points): 23 s on 4 vCPUs (AMD EPYC).", "r²SCAN+SOC single point with band energies, 2 runs (12 atoms, 36 k-points): 26 s (bands at 7 k-points) and 37 s (with a search for the band edges over many further k-points) on 16 vCPUs (AMD EPYC).", "r²SCAN single point with band energies, 2 runs (12 atoms): 20 s (36 k-points, bands at 7 k-points) and 25 s (72 k-points, bands at 1 k-point) on 4 vCPUs (AMD EPYC).", "Together these used 89 vCPU-minutes."]}}